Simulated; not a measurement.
{"series": "Core levels after adsorption of BMe3 on Ru(0001)", "what_changes": "how the surface is ended", "about": "These values are gathered from the members' own records, and the series may have further members that aren't given here. A pair of members is compared in the methods that have both. The methods disagree on it if two put it in opposite orders, each by more than any stated margin, and it's otherwise too close to tell if one is within that margin. Signs are counted likewise. A percentage is null where the mean size is within the margin. Agreement between methods doesn't show that they're right.", "quantities": [{"quantity": "B 1s binding energy from the Fermi level, in eV", "methods_and_checks": ["Plane-wave PAW DFT in VASP 6.6.1, as the difference of total energies with and without a core hole, corrected on a surface for the hole's periodic images. Each functional takes the same structure, which r²SCAN+rVV10 in our DFT code relaxed, mostly from a learned potential's proposal. Each element's binding energies are tied to one measured line, so the functionals' agreement on their size shows little, and it's their changes between members that test them. The runs have a frozen core, and on our test molecules r²SCAN's 2p shifts of Al, Si, P and S were on average 6 to 7% larger than all-electron PySCF's, by up to 0.6 eV, and some metals' were off by as large a share or more. A small shift whose initial- and final-state parts nearly cancel can be off by a larger one. A member with unlike atoms of an element gives the sort that its note names. Unless the quantity names an element, that atom can be of another element from one member to the next, as the one that binds comes first. Outside metals each face has its own zero, its vacuum level, so a change of binding energy between faces includes that of their potentials, and spectra wouldn't show it as it stands. Members can differ in their site and coverage, and their own records have the known errors."], "members": [{"member": "bare Ru(0001)", "note": "1s of B in BMe3, bonded to 3 C, and to 3 Ru of the surface; its sort is unchecked against measurements", "r²SCAN": 188.68, "RPBE": 189.01, "PBEsol": 188.96}, {"member": "Ru(0001), with a quarter layer of O in hcp hollows (2×2)", "note": "1s of B in BMe3, bonded to 3 C, and to O of the surface; its sort is unchecked against measurements", "r²SCAN": 188.14, "RPBE": 188.5, "PBEsol": 188.36}], "agreement": {"margin": 0.1, "all methods": {"on_each_member's_sign": {"agree": 2, "disagree": 0}, "on_each_pair's_order": {"agree": 1, "disagree": 0}}, "RPBE against r²SCAN": {"on_each_member's_sign": {"agree": 2, "disagree": 0}, "on_each_pair's_order": {"agree": 1, "disagree": 0}, "mean_difference": 0.345, "mean_absolute_difference_as_percent_of_the_mean_size": 0.2, "mean_absolute_difference_in_changes_between_members_as_percent_of_their_mean_size": 5.6}, "PBEsol against r²SCAN": {"on_each_member's_sign": {"agree": 2, "disagree": 0}, "on_each_pair's_order": {"agree": 1, "disagree": 0}, "mean_difference": 0.25, "mean_absolute_difference_as_percent_of_the_mean_size": 0.1, "mean_absolute_difference_in_changes_between_members_as_percent_of_their_mean_size": 11.1}}}, {"quantity": "shift from free BMe3's B bonded to 3 C, in eV", "methods_and_checks": ["Plane-wave PAW DFT in VASP 6.6.1, as the difference of total energies with and without a core hole, corrected on a surface for the hole's periodic images. Each functional takes the same structure, which r²SCAN+rVV10 in our DFT code relaxed, mostly from a learned potential's proposal. Each element's binding energies are tied to one measured line, so the functionals' agreement on their size shows little, and it's their changes between members that test them. The runs have a frozen core, and on our test molecules r²SCAN's 2p shifts of Al, Si, P and S were on average 6 to 7% larger than all-electron PySCF's, by up to 0.6 eV, and some metals' were off by as large a share or more. A small shift whose initial- and final-state parts nearly cancel can be off by a larger one. A member with unlike atoms of an element gives the sort that its note names. Unless the quantity names an element, that atom can be of another element from one member to the next, as the one that binds comes first. Outside metals each face has its own zero, its vacuum level, so a change of binding energy between faces includes that of their potentials, and spectra wouldn't show it as it stands. Members can differ in their site and coverage, and their own records have the known errors."], "members": [{"member": "bare Ru(0001)", "note": "1s of B in BMe3, bonded to 3 C, and to 3 Ru of the surface; counted from free BMe3's B bonded to 3 C; its sort is unchecked against measurements", "r²SCAN": -2.19, "RPBE": -2.29, "PBEsol": -2.03}, {"member": "Ru(0001), with a quarter layer of O in hcp hollows (2×2)", "note": "1s of B in BMe3, bonded to 3 C, and to O of the surface; counted from free BMe3's B bonded to 3 C; its sort is unchecked against measurements", "r²SCAN": -2.57, "RPBE": -2.65, "PBEsol": -2.5}], "agreement": {"margin": 0.1, "all methods": {"on_each_member's_sign": {"agree": 2, "disagree": 0}, "on_each_pair's_order": {"agree": 1, "disagree": 0}}, "RPBE against r²SCAN": {"on_each_member's_sign": {"agree": 2, "disagree": 0}, "on_each_pair's_order": {"agree": 1, "disagree": 0}, "mean_difference": -0.09, "mean_absolute_difference_as_percent_of_the_mean_size": 3.8, "mean_absolute_difference_in_changes_between_members_as_percent_of_their_mean_size": 5.3}, "PBEsol against r²SCAN": {"on_each_member's_sign": {"agree": 2, "disagree": 0}, "on_each_pair's_order": {"agree": 1, "disagree": 0}, "mean_difference": 0.115, "mean_absolute_difference_as_percent_of_the_mean_size": 4.8, "mean_absolute_difference_in_changes_between_members_as_percent_of_their_mean_size": 23.7}}}, {"quantity": "C 1s binding energy from the Fermi level, in eV", "methods_and_checks": ["Plane-wave PAW DFT in VASP 6.6.1, as the difference of total energies with and without a core hole, corrected on a surface for the hole's periodic images. Each functional takes the same structure, which r²SCAN+rVV10 in our DFT code relaxed, mostly from a learned potential's proposal. Each element's binding energies are tied to one measured line, so the functionals' agreement on their size shows little, and it's their changes between members that test them. The runs have a frozen core, and on our test molecules r²SCAN's 2p shifts of Al, Si, P and S were on average 6 to 7% larger than all-electron PySCF's, by up to 0.6 eV, and some metals' were off by as large a share or more. A small shift whose initial- and final-state parts nearly cancel can be off by a larger one. A member with unlike atoms of an element gives the sort that its note names. Unless the quantity names an element, that atom can be of another element from one member to the next, as the one that binds comes first. Outside metals each face has its own zero, its vacuum level, so a change of binding energy between faces includes that of their potentials, and spectra wouldn't show it as it stands. Members can differ in their site and coverage, and their own records have the known errors."], "members": [{"member": "bare Ru(0001)", "note": "1s of C in BMe3, bonded to 3 H and B, and to Ru of the surface; its sort is unchecked against measurements", "r²SCAN": 283.68, "RPBE": 283.71, "PBEsol": 283.7}, {"member": "Ru(0001), with a quarter layer of O in hcp hollows (2×2)", "note": "1s of C in BMe3, bonded to 3 H and B; the mean of 2 at 282.48 and 1 at 282.67 in r²SCAN; its sort is unchecked against measurements", "r²SCAN": 282.54, "RPBE": 282.64, "PBEsol": 282.56}], "agreement": {"margin": 0.1, "all methods": {"on_each_member's_sign": {"agree": 2, "disagree": 0}, "on_each_pair's_order": {"agree": 1, "disagree": 0}}, "RPBE against r²SCAN": {"on_each_member's_sign": {"agree": 2, "disagree": 0}, "on_each_pair's_order": {"agree": 1, "disagree": 0}, "mean_difference": 0.065, "mean_absolute_difference_as_percent_of_the_mean_size": 0.0, "mean_absolute_difference_in_changes_between_members_as_percent_of_their_mean_size": 6.1}, "PBEsol against r²SCAN": {"on_each_member's_sign": {"agree": 2, "disagree": 0}, "on_each_pair's_order": {"agree": 1, "disagree": 0}, "mean_difference": 0.02, "mean_absolute_difference_as_percent_of_the_mean_size": 0.0, "mean_absolute_difference_in_changes_between_members_as_percent_of_their_mean_size": 0.0}}}, {"quantity": "shift from free BMe3's C bonded to 3 H and B, in eV", "methods_and_checks": ["Plane-wave PAW DFT in VASP 6.6.1, as the difference of total energies with and without a core hole, corrected on a surface for the hole's periodic images. Each functional takes the same structure, which r²SCAN+rVV10 in our DFT code relaxed, mostly from a learned potential's proposal. Each element's binding energies are tied to one measured line, so the functionals' agreement on their size shows little, and it's their changes between members that test them. The runs have a frozen core, and on our test molecules r²SCAN's 2p shifts of Al, Si, P and S were on average 6 to 7% larger than all-electron PySCF's, by up to 0.6 eV, and some metals' were off by as large a share or more. A small shift whose initial- and final-state parts nearly cancel can be off by a larger one. A member with unlike atoms of an element gives the sort that its note names. Unless the quantity names an element, that atom can be of another element from one member to the next, as the one that binds comes first. Outside metals each face has its own zero, its vacuum level, so a change of binding energy between faces includes that of their potentials, and spectra wouldn't show it as it stands. Members can differ in their site and coverage, and their own records have the known errors."], "members": [{"member": "bare Ru(0001)", "note": "1s of C in BMe3, bonded to 3 H and B, and to Ru of the surface; counted from free BMe3's C bonded to 3 H and B; its sort is unchecked against measurements", "r²SCAN": -1.16, "RPBE": -1.3, "PBEsol": -1.07}, {"member": "Ru(0001), with a quarter layer of O in hcp hollows (2×2)", "note": "1s of C in BMe3, bonded to 3 H and B; the mean of 2 at -2.20 and 1 at -2.00 in r²SCAN; counted from free BMe3's C bonded to 3 H and B; its sort is unchecked against measurements", "r²SCAN": -2.13, "RPBE": -2.22, "PBEsol": -2.09}], "agreement": {"margin": 0.1, "all methods": {"on_each_member's_sign": {"agree": 2, "disagree": 0}, "on_each_pair's_order": {"agree": 1, "disagree": 0}}, "RPBE against r²SCAN": {"on_each_member's_sign": {"agree": 2, "disagree": 0}, "on_each_pair's_order": {"agree": 1, "disagree": 0}, "mean_difference": -0.115, "mean_absolute_difference_as_percent_of_the_mean_size": 7.0, "mean_absolute_difference_in_changes_between_members_as_percent_of_their_mean_size": 5.2}, "PBEsol against r²SCAN": {"on_each_member's_sign": {"agree": 2, "disagree": 0}, "on_each_pair's_order": {"agree": 1, "disagree": 0}, "mean_difference": 0.065, "mean_absolute_difference_as_percent_of_the_mean_size": 4.0, "mean_absolute_difference_in_changes_between_members_as_percent_of_their_mean_size": 5.2}}}]}